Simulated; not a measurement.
{"formula": "Sr2Pd6GeSb", "space_group": "C2/m", "property": "orbital make-up of the electronic states", "method": {"name": "r²SCAN, with Löwdin's projections of the states", "program": "our DFT code", "known_error": "In our tests on 61 crystals, our DFT code and VASP agreed within 0.05 eV on a centre and 1 point on a share nine times in ten, but another choice of orbitals often changes a share by 10 to 60% of itself, and typically moves a centre by 0.1 eV, or by 0.3 for an early metal's d and 0.7 for a metal's p."}, "notes": ["Our DFT code projects the states on free atoms' orbitals, made orthogonal by Löwdin's method, and our own script averages over energy, so counts and shares are approximate.", "A shell's centre is the mean energy of the middle 80% of its filled states, over all its element's atoms, and its marks are the means around their 10% and 90% points. Its count includes its share of the bonds, so a formally empty shell has one too.", "Energies are from the Fermi level, and states are counted down to −12 eV, or −17 for Ge 4s, Ge 4p, Sb 5s and Sb 5p. A shell may have gaps between its marks, so its centre is a mean and needn't be a level. Weight in a distant band can pull a mark far out, and the centre too.", "Densities of states are of both spins, and are converged to about 5%, except beside narrow peaks and in dips. Those at the Fermi level are averaged over about 0.1 eV, so beside a steep edge they take in its tail.", "The rest of the states lies in shells that aren't named, such as most elements' outer s, or in no orbital, as between the atoms. Most metals' empty p shells aren't projected on, so their neighbours' counts and shares take in part of that weight.", "The empty d shell of Sr is projected on for the shares, and not for the counts.", "The d shell of Sr is wide enough to take in part of the neighbours' states, so its weight at the Fermi level can be too high.", "These states are calculated without spin–orbit coupling, which would split Sb 5p."], "values": {"filled_shells": {"Pd 4d": {"electrons_per_atom": 9.5, "centre_eV": -2.83, "lower_mark_eV": -4.4, "upper_mark_eV": -1.5}, "Ge 4s": {"electrons_per_atom": 1.4, "centre_eV": -9.26, "lower_mark_eV": -9.8, "upper_mark_eV": -4.3}, "Ge 4p": {"electrons_per_atom": 3.0, "centre_eV": -3.24, "lower_mark_eV": -5.5, "upper_mark_eV": -0.5}, "Sb 5s": {"electrons_per_atom": 1.6, "centre_eV": -10.18, "lower_mark_eV": -10.7, "upper_mark_eV": -5.2}, "Sb 5p": {"electrons_per_atom": 3.7, "centre_eV": -3.4, "lower_mark_eV": -5.7, "upper_mark_eV": -0.5}}, "states_at_the_fermi_level_per_eV_per_atom": 0.42, "mean_states_per_eV_per_atom_in_ranges_from_the_fermi_level": {"−1.5 to 0 eV": 0.56, "−0.3 to 0 eV": 0.46, "0 to 0.3 eV": 0.35, "0 to 1.5 eV": 0.34}, "shares_at_the_fermi_level_percent": {"Pd 4d": 40, "Sb 5p": 17, "Ge 4p": 15, "Sr 4d": 9, "Sb 5s": 1, "the rest": 17}, "states_at_the_fermi_level_per_eV_per_atom_of_its_element": {"Sr 4d": 0.19, "Pd 4d": 0.28, "Ge 4s": 0.016, "Ge 4p": 0.63, "Sb 5s": 0.03, "Sb 5p": 0.72}}, "structure": {"cell": {"a": 12.18, "b": 5.621, "c": 8.485, "beta": 131.35}, "sites": [["Sr", "4i", 0.2507, 0, 0.7167], ["Pd", "4i", 0.2462, 0, 0.1085], ["Pd", "8j", 0.0145, 0.2468, 0.7736], ["Ge", "2a", 0, 0, 0], ["Sb", "2d", 0, 0.5, 0.5]], "relaxed_in": "r²SCAN", "starting_structure": "a calculated one from the Alexandria database"}, "ground_state": {"method": "r²SCAN", "program": "our DFT code", "energy_above_hull_meV_per_atom": 58, "magnetic_order": "none"}, "notes_on_the_results": {"notes": ["Within 1.5 eV of the Fermi level the density of states, per eV and atom and averaged over about 0.1 eV, is highest (1.10) at the lower end of that range. Within 1.5 eV of the Fermi level it is lowest (0.25) at −0.60 eV."]}, "run_times": {"this_property": ["Our DFT code, r²SCAN single point with density of states, 2 runs (10 atoms, 8×8×8 k-mesh, 14×14×14 k-mesh for the density of states): 71 to 82 s each on 16 vCPUs (AMD EPYC).", "Of these, the runs added for the analysis of the shells (methods run: r²SCAN) used 19 vCPU-minutes.", "Of these, the runs added for the analysis of the Fermi level (methods run: r²SCAN) used 22 vCPU-minutes.", "A calculation may also rest on runs that weren't added for it."]}}